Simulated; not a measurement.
{"formula": "Zr5RhZn4", "space_group": "P4/mmm", "property": "relaxed structure and formation energy", "method": {"name": "r²SCAN", "program": "dft", "known_error": "On alloys and other crystals with few anions or none in our tests, it missed measured formation enthalpies by 0.05 eV per atom and volumes by 1.5% on average. Its competing phases and elements may have used any of our builds. Put on one zero, their energies agreed within 0.13 meV per atom in nine of ten, but about one magnetic run in fifty ended in another state."}, "notes": ["A learned potential took the relaxation's first steps, and DFT finished it. No distortion of lower symmetry was looked for, except any that an order of spins or orbitals brings, so the crystal may be unstable against one.", "The hull is built from a list of measured and predicted phases of these elements, in the same method. Most of those were relaxed by a learned potential and then loosely by DFT, which in a few left the potential's cell as it was.", "In our tests the cohesive energies of 22 transition metals missed by 0.4 eV per atom on average, and a compound carries its elements' errors in proportion.", "The states at the Fermi level are averaged over about 0.1 eV.", "A label such as Zr1 counts that element's sites, in the structure's order.", "The formation energy is relative to ω-Zr (lower in r²SCAN than its usual form), fcc Rh and hcp Zn.", "Our list of phases has no other structure of this formula, so none was compared."], "values": {"formation_energy_eV_per_atom": -0.412, "energy_above_hull_meV_per_atom": 20, "cohesive_energy_eV_per_atom": 4.39, "band_gap_eV": 0.0, "states_at_fermi_level_per_eV_per_atom": 0.42, "unenhanced_sommerfeld_coefficient_mJ_per_K2_per_mol_of_atoms": 1.0, "density_g_per_cm3": 7.48, "volume_Å3_per_atom": 18.21, "magnetic_order": "none", "dimensions_of_bonding": 3, "is_polar": false, "nearest_neighbours_Å": {"Zr–Rh": 2.84, "Zr–Zn": 2.87}, "neighbours": {"Zr1": "8 Zn at 2.88 Å and 6 Zr (2 at 3.31 and 4 at 3.33 Å)", "Zr2": "8 Zn (4 at 2.87 and 4 at 2.88 Å) and 6 Zr (1 at 3.30, 1 at 3.31 and 4 at 3.33 Å)", "Zr3": "4 Rh at 2.84 Å, 4 Zn at 2.88 Å and 6 Zr (1 at 3.16, 1 at 3.30 and 4 at 3.33 Å)", "Rh": "8 Zr at 2.84 Å, 2 Zn at 3.24 Å and 4 Rh at 3.33 Å", "Zn1": "8 Zr at 2.88 Å and 6 Zn (2 at 3.30 and 4 at 3.33 Å)", "Zn2": "8 Zr (4 at 2.87 and 4 at 2.88 Å), 1 Rh at 3.24 Å and 5 Zn (1 at 3.30 and 4 at 3.33 Å)"}, "lowest_mixture_of_other_formulas": [{"formula": "ZrZn", "space_group": "Pm-3m", "share_of_atoms": 0.8, "formation_energy_eV_per_atom": -0.322, "structure_is_from": "the Materials Project"}, {"formula": "ZrRh", "space_group": "Pnma", "share_of_atoms": 0.2, "formation_energy_eV_per_atom": -0.871, "structure_is_from": "the Materials Project"}], "energy_above_that_mixture_meV_per_atom": 20}, "structure": {"cell": {"a": 3.334, "c": 16.378}, "sites": [["Zr", "1a", 0, 0, 0], ["Zr", "2g", 0, 0, 0.2018], ["Zr", "2g", 0, 0, 0.4035], ["Rh", "1d", 0.5, 0.5, 0.5], ["Zn", "2h", 0.5, 0.5, 0.1007], ["Zn", "2h", 0.5, 0.5, 0.3023]], "relaxed_in": "r²SCAN", "before_relaxation": {"source": "a calculated one from the Alexandria database", "space_group": "P4/mmm", "cell": {"a": 3.355, "c": 16.455}, "sites": [["Zr", "1a", 0, 0, 0], ["Zr", "2g", 0, 0, 0.2014], ["Zr", "2g", 0, 0, 0.4032], ["Rh", "1d", 0.5, 0.5, 0.5], ["Zn", "2h", 0.5, 0.5, 0.1004], ["Zn", "2h", 0.5, 0.5, 0.3018]]}}, "notes_on_the_results": {"notes": ["No lower state came from starting with parallel or opposed spins."]}, "run_times": {"relaxation_and_ground_state": ["The learned potential PET-MAD, first guess at the structure, which DFT may not use (10 atoms): 12 s on 4 vCPUs (AMD EPYC).", "r²SCAN single point, 6 runs (10 atoms): from 10 s (50 k-points, spin-polarised) to 25 s (256 k-points, spin-polarised, light settings) on 4 vCPUs (AMD EPYC), summing to 99 s.", "r²SCAN single point, 4 runs (20 atoms, 128 k-points, spin-polarised, light settings): 15 to 19 s each on 16 vCPUs (AMD EPYC), summing to 67 s.", "r²SCAN relaxation (10 atoms, 256 k-points, 6 steps): 11 s on 16 vCPUs (AMD EPYC).", "r²SCAN single point with band energies (10 atoms, 288 k-points, bands at 141 k-points): 12 s on 16 vCPUs (AMD EPYC).", "Together these used 31 vCPU-minutes."]}}